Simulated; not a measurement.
{"material": "amorphous Ge₂₆Se₇₄", "family": "infrared chalcogenide glasses", "design": {"base": "Se", "second": "Ge", "second_percent": 26, "third": null, "third_percent": 0, "fourth": null, "fourth_percent": 0}, "nominal_atomic_percent": {"Ge": 26.0, "Se": 74.0}, "method": "One cell of this glass, which learned potentials quenched from the melt and DFT then relaxed. One cell's values scatter about the glass's. The melts were cooled under a load, which was chosen to bring six trial glasses near their measured densities. So fast a quench leaves more disorder than a real glass has, and the composition may really crystallise or unmix. VASP then calculated the cells in r²SCAN+rVV10 at one k-point, without spin. A cell counts as relaxed if no force is over 0.15 eV/Å. A learned potential proposes how the ions follow a strain or a field, and directions in which it slides are pinned. That can leave one cell's modulus a fifth too high. The moduli are Voigt's averages, an upper bound. Neighbours are counted within 0.4 Å of the sum of their covalent radii but not across four-membered rings, and their means are over the atoms. The mean bond length averages each kind of bond's median. The formation energy is from the elements' crystals and molecules, whose runs had their own cutoff and k-meshes, with no correction. The electrons' responses are plain r²SCAN's. The spectrum is of independent electrons on a finer mesh, with the empty bands raised by HSE06's shift. Tauc's line is fitted where α is 100,000 to 400,000 per cm. The index is at 1550 nm, from that spectrum alone. The index leaves out the defects' absorption, below the Tauc gap or under 0.25 eV in r²SCAN. A nearly gapless cell's index can be a fifth from the others'.", "check_against_measurements": {"summary": "Against measurements on chalcogenide films and glasses, this method's mean error, and its root-mean-square error in a change, were: density 3% low and 4% (32 cases, and 1 with no value); Young's modulus 14% low and 20% (32 cases); index 7% high and 11% (18 cases); dielectric constant κ 4% high and 24% (8 cases, and 2 with no value); Tauc gap 22% low and 29% (27 cases). Over amorphous materials of all sorts, they were 1% high and 2% for 50 bond lengths, and 1% high and 13% for 53 coordination numbers. Between like materials the Tauc gap did no better than predicting no change. There were too few cases to judge dielectric constant κ. No formation energy or thermal conductivity was compared.", "properties": {"density": {"bar": "met", "least_change_taken_as_resolved": "10%"}, "Young's modulus": {"bar": "missed, with an error in a change of 20%, against a bar of 13% and 44% for predicting no change", "least_change_taken_as_resolved": "22%"}, "refractive index": {"bar": "missed, with an error in a change of 11%, against a bar of 3.5% and 22% for predicting no change", "least_change_taken_as_resolved": "13%"}, "mean bond length": {"bar": "missed, with an error in a change of 2.7% among films, against a bar of 2% and 22% for predicting no change", "least_change_taken_as_resolved": "4%"}, "mean coordination number": {"bar": "missed, with an error in a change of 13% (15% among films), against a bar of 10% and 69% for predicting no change", "least_change_taken_as_resolved": "17%"}}, "failed": {"Tauc gap, between like materials": "an error in a change of 29%, against a bar of 9% and 24% for predicting no change"}}, "atoms_in_the_cell": {"Ge": 26, "Se": 74}, "density_g_per_cm3": 4.226, "youngs_modulus_gpa": 13.438, "mean_coordination": 2.52, "mean_bond_length_angstrom": 2.376, "formation_energy_ev_per_atom": -0.144, "static_dielectric_constant": 9.105, "refractive_index": 2.494, "tauc_gap_ev": 1.71, "bulk_modulus_gpa": 13.034, "shear_modulus_gpa": 5.059, "electronic_dielectric_constant": 6.328, "hse06_gap_between_levels_at_gamma_ev": 0.831, "failures": [], "structure_from_the_learned_potential": {"cubic_cell_side_angstrom": 14.433, "positions_angstrom": {"Ge": [[7.457, 4.835, 14.281], [6.175, 3.131, 6.181], [8.507, 9.74, 14.326], [9.975, 13.304, 0.344], [1.799, 5.228, 12.164], [2.322, 13.707, 8.699], [0.637, 0.49, 3.642], [11.678, 10.21, 12.16], [12.775, 0.949, 0.939], [13.514, 7.359, 13.591], [9.786, 2.301, 14.172], [4.865, 12.074, 10.764], [7.498, 0.482, 5.684], [5.385, 11.699, 0.011], [8.448, 11.402, 6.746], [12.108, 7.175, 10.24], [1.515, 2.022, 10.704], [3.904, 5.79, 5.221], [0.794, 12.253, 5.789], [13.92, 7.806, 2.797], [9.64, 3.007, 6.624], [2.184, 9.04, 4.781], [5.907, 8.465, 6.666], [2.843, 13.855, 0.705], [11.72, 8.3, 4.809], [11.817, 4.877, 8.417]], "Se": [[6.126, 9.439, 14.307], [6.168, 12.871, 1.943], [8.884, 0.734, 1.252], [5.898, 5.637, 1.476], [10.495, 11.545, 5.538], [9.536, 4.361, 0.893], [1.389, 0.102, 12.088], [10.556, 13.751, 8.743], [2.677, 11.321, 11.485], [5.841, 7.038, 4.719], [13.589, 6.824, 4.931], [8.63, 8.322, 3.125], [4.039, 10.402, 4.429], [6.714, 1.425, 7.742], [9.418, 2.551, 8.97], [8.704, 12.202, 8.989], [5.805, 6.045, 11.521], [8.197, 9.003, 6.672], [8.461, 2.36, 12.201], [12.035, 1.982, 13.397], [1.696, 11.477, 9.372], [1.255, 3.754, 4.371], [4.113, 4.032, 6.833], [6.93, 12.654, 5.365], [6.191, 1.808, 4.203], [11.659, 2.892, 9.693], [1.127, 7.491, 12.363], [2.855, 13.276, 6.408], [9.332, 9.755, 12.102], [1.69, 8.569, 2.509], [11.632, 4.199, 6.162], [2.388, 7.217, 6.314], [2.995, 4.818, 3.242], [6.218, 12.898, 12.591], [13.761, 6.132, 8.87], [9.956, 6.791, 4.248], [12.391, 2.608, 2.555], [4.376, 14.222, 9.728], [6.076, 10.627, 9.468], [13.084, 9.666, 13.985], [10.179, 6.47, 9.065], [3.748, 2.88, 10.503], [9.95, 13.365, 12.382], [12.908, 1.206, 4.38], [9.451, 7.846, 0.922], [4.246, 6.425, 0.052], [6.605, 5.777, 9.325], [13.309, 13.413, 6.555], [12.331, 9.56, 2.906], [9.77, 1.02, 5.335], [12.573, 9.469, 10.11], [3.075, 5.12, 10.162], [5.035, 7.348, 8.559], [12.102, 12.566, 12.023], [11.484, 9.763, 6.699], [0.487, 9.967, 6.173], [3.002, 11.506, 0.292], [11.8, 6.258, 12.406], [12.661, 12.783, 8.824], [13.506, 6.115, 1.171], [0.726, 12.577, 3.45], [8.918, 11.49, 1.472], [0.1, 3.628, 11.747], [7.835, 6.479, 12.625], [0.847, 0.976, 1.256], [3.373, 0.663, 13.232], [2.221, 1.667, 4.951], [0.779, 1.13, 8.649], [4.297, 14.346, 2.47], [4.604, 10.443, 6.77], [6.526, 2.815, 13.438], [7.99, 4.63, 6.017], [2.899, 4.465, 14.117], [12.152, 13.151, 1.318]]}}, "structure_relaxed_by_dft": {"cubic_cell_side_angstrom": 14.483, "positions_angstrom": {"Ge": [[7.533, 4.914, 14.258], [6.186, 3.144, 6.149], [8.585, 9.808, 14.408], [9.987, 13.352, 0.408], [1.852, 5.209, 12.21], [2.322, 13.773, 8.745], [0.695, 0.547, 3.619], [11.778, 10.262, 12.273], [12.759, 0.97, 1.049], [13.61, 7.367, 13.676], [9.791, 2.266, 14.218], [4.894, 12.101, 10.793], [7.583, 0.452, 5.781], [5.457, 11.77, 14.479], [8.447, 11.376, 6.824], [12.162, 7.213, 10.325], [1.485, 2.046, 10.721], [3.89, 5.841, 5.167], [0.79, 12.315, 5.812], [13.933, 7.873, 2.822], [9.655, 3.059, 6.607], [2.157, 9.088, 4.808], [5.919, 8.454, 6.688], [2.83, 13.837, 0.661], [11.706, 8.316, 4.834], [11.847, 4.916, 8.459]], "Se": [[6.201, 9.512, 14.374], [6.125, 12.844, 2.034], [8.746, 0.704, 1.182], [5.964, 5.594, 1.463], [10.469, 11.547, 5.579], [9.582, 4.345, 0.857], [1.364, 0.062, 12.033], [10.616, 13.716, 8.832], [2.69, 11.381, 11.527], [5.822, 7.111, 4.668], [13.624, 6.884, 4.956], [8.608, 8.291, 3.07], [4.021, 10.465, 4.495], [6.765, 1.519, 7.793], [9.435, 2.608, 8.951], [8.778, 12.147, 9.063], [5.882, 6.029, 11.459], [8.212, 8.98, 6.738], [8.53, 2.331, 12.204], [12.082, 1.978, 13.522], [1.728, 11.531, 9.403], [1.256, 3.791, 4.342], [4.089, 4.012, 6.725], [6.921, 12.693, 5.497], [6.293, 1.725, 4.235], [11.712, 2.858, 9.618], [1.183, 7.474, 12.452], [2.843, 13.329, 6.445], [9.433, 9.845, 12.186], [1.623, 8.719, 2.516], [11.611, 4.34, 6.162], [2.332, 7.212, 6.277], [2.901, 4.948, 3.172], [6.219, 13.013, 12.644], [13.8, 6.185, 8.91], [9.944, 6.811, 4.257], [12.349, 2.634, 2.647], [4.432, 14.236, 9.703], [6.099, 10.585, 9.593], [13.243, 9.694, 14.049], [10.199, 6.449, 9.227], [3.729, 2.874, 10.526], [10.079, 13.409, 12.494], [13.057, 1.299, 4.458], [9.493, 7.862, 0.89], [4.261, 6.43, 0.13], [6.617, 5.628, 9.25], [13.314, 13.43, 6.555], [12.269, 9.577, 2.918], [9.854, 0.995, 5.418], [12.612, 9.52, 10.191], [3.029, 5.09, 10.15], [5.046, 7.215, 8.494], [12.242, 12.614, 12.239], [11.499, 9.775, 6.725], [0.435, 10.027, 6.158], [3.072, 11.489, 0.289], [11.857, 6.312, 12.504], [12.78, 12.842, 8.853], [13.591, 6.14, 1.213], [0.731, 12.672, 3.468], [9.008, 11.498, 1.561], [0.101, 3.64, 11.837], [7.806, 6.641, 12.658], [0.776, 1.01, 1.22], [3.304, 0.621, 13.233], [2.297, 1.721, 4.909], [0.788, 1.181, 8.643], [4.44, 0.07, 2.201], [4.626, 10.445, 6.814], [6.59, 2.912, 13.376], [7.992, 4.657, 5.95], [3.03, 4.416, 14.116], [12.104, 13.243, 1.516]]}}, "run_times": ["melt and quench on a learned NEP in LAMMPS, and an anneal on PET-MAD-S 1.6, 6 runs (100 atoms): 993 to 1,116 s each on 4 vCPUs (AMD EPYC).", "r²SCAN+rVV10 relaxation in VASP, 6 runs (100 atoms): 371 to 2,393 s each on 16 vCPUs (AMD EPYC, Intel Xeon).", "r²SCAN response to a field in VASP, 4 runs (100 atoms): 1,391 to 3,781 s each on 16 vCPUs (AMD EPYC, Intel Xeon).", "r²SCAN+rVV10 force constants in VASP, 4 runs (100 atoms): 448 to 1,057 s each on 16 vCPUs (AMD EPYC, Intel Xeon).", "r²SCAN+rVV10 elastic constants in VASP, 6 runs (100 atoms): 624 to 1,967 s each on 16 vCPUs (AMD EPYC, Intel Xeon).", "HSE06 levels in VASP, 4 runs (100 atoms): 123 to 212 s each on 16 vCPUs (AMD EPYC, Intel Xeon).", "r²SCAN optical spectrum in VASP, 4 runs (100 atoms): 357 to 948 s each on 16 vCPUs (AMD EPYC, Intel Xeon)."]}